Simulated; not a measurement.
{"formula": "Cs3VO2(SO4)2", "space_group": "P2/c", "property": "relaxed structure and formation energy", "method": {"name": "r²SCAN", "program": "dft", "known_error": "On oxides and halides in our tests, it missed measured formation enthalpies by 0.07 eV per atom and volumes by 1% on average. Its competing phases and elements may have used any of our builds. Put on one zero, their energies agreed within 0.13 meV per atom in nine of ten, but about one magnetic run in fifty ended in another state."}, "notes": ["A learned potential took the relaxation's first steps, and DFT finished it. No distortion of lower symmetry was looked for, except any that an order of spins or orbitals brings, so the crystal may be unstable against one.", "The hull is built from a list of measured and predicted phases of these elements, in the same method. Most of those were relaxed by a learned potential and then loosely by DFT, which in a few left the potential's cell as it was.", "In our tests the cohesive energies of 22 transition metals missed by 0.4 eV per atom on average, and a compound carries its elements' errors in proportion.", "A label such as Cs1 counts that element's sites, in the structure's order.", "The formation energy is relative to bcc Cs, bcc V, orthorhombic S₈ and O₂ molecules.", "Our list of phases has no other structure of this formula, so none was compared.", "In a chromate or an alkali metal's vanadate, the gap in r²SCAN can be too wide, as four were by 15 to 23% in our tests."], "values": {"formation_energy_eV_per_atom": -2.069, "energy_above_hull_meV_per_atom": 6, "cohesive_energy_eV_per_atom": 4.63, "band_gap_eV": 3.46, "gap_is_direct": true, "least_direct_gap_eV": 3.46, "density_g_per_cm3": 3.52, "volume_Å3_per_atom": 19.88, "magnetic_order": "none", "dimensions_of_bonding": 3, "is_polar": false, "nearest_neighbours_Å": {"S–O": 1.45, "V–O": 1.61, "Cs–O": 3.06}, "neighbours": {"Cs1 and Cs2": "8 O at 3.07 to 3.30 Å [more O from 3.98 Å]", "Cs3": "10 O at 3.06 to 3.51 Å", "Cs4": "11 O at 3.07 to 3.69 Å [2 more O at 4.31 to 4.35 Å]", "V": "5 O (2 at 1.61 to 1.62 and 3 at 1.93 to 2.09 Å, the nearest two 109° apart)", "S1 and S2": "4 O at 1.45 to 1.55 Å", "O1, O4 and O5": "1 S at 1.45 to 1.47 Å and 3 Cs at 3.06 to 3.35 Å", "O2": "1 S at 1.53 Å, 1 V at 2.09 Å (S–O–V 96°) and 3 Cs (1 at 3.22, 1 at 3.45 and 1 at 3.51 Å)", "O3 and O8": "1 S at 1.46 to 1.47 Å and 4 Cs at 3.07 to 3.67 Å", "O6": "1 S at 1.55 Å, 1 V at 1.93 Å (S–O–V 129°) and 2 Cs at 3.16 and 3.69 Å", "O7": "1 S at 1.52 Å, 1 V at 2.05 Å (S–O–V 98°) and 2 Cs at 3.19 and 3.44 Å", "O9": "1 V at 1.62 Å and 3 Cs (1 at 3.07, 1 at 3.18 and 1 at 3.23 Å)", "O10": "1 V at 1.61 Å and 2 Cs at 3.14 and 3.32 Å"}, "shortest_distances_of_other_pairs_Å": {"Cs–S": 3.7, "Cs–V": 3.81}, "lowest_mixture_of_other_formulas": [{"formula": "CsVO2(SO4)", "space_group": "Pbcm", "share_of_atoms": 0.562, "formation_energy_eV_per_atom": -2.098, "structure_is_from": "the Materials Project"}, {"formula": "Cs2SO4", "space_group": "Pnma", "share_of_atoms": 0.438, "formation_energy_eV_per_atom": -2.043, "structure_is_from": "the Materials Project"}], "energy_above_that_mixture_meV_per_atom": 6}, "structure": {"cell": {"a": 12.153, "b": 8.791, "c": 12.681, "beta": 110.1}, "sites": [["Cs", "2e", 0, 0.1164, 0.25], ["Cs", "2f", 0.5, 0.3144, 0.25], ["Cs", "4g", 0.0127, 0.2858, 0.9523], ["Cs", "4g", 0.3817, 0.151, 0.8554], ["V", "4g", 0.3229, 0.3231, 0.4746], ["S", "4g", 0.1835, 0.4859, 0.2983], ["S", "4g", 0.238, 0.0252, 0.5611], ["O", "4g", 0.1338, 0.4133, 0.1893], ["O", "4g", 0.1524, 0.397, 0.3876], ["O", "4g", 0.1582, 0.001, 0.1239], ["O", "4g", 0.1511, 0.355, 0.7973], ["O", "4g", 0.191, 0.039, 0.9475], ["O", "4g", 0.2401, 0.2009, 0.5492], ["O", "4g", 0.3157, 0.4675, 0.3459], ["O", "4g", 0.3576, 0.0252, 0.1222], ["O", "4g", 0.3961, 0.1921, 0.4374], ["O", "4g", 0.4109, 0.4154, 0.5797]], "relaxed_in": "r²SCAN", "before_relaxation": {"source": "a calculated one from the Materials Cloud three-dimensional crystals database, as copied in the data set Massive Atomic Diversity", "space_group": "P2/c", "cell": {"a": 12.09, "b": 8.788, "c": 12.583, "beta": 110.37}, "sites": [["Cs", "2e", 0, 0.1185, 0.25], ["Cs", "2f", 0.5, 0.3173, 0.25], ["Cs", "4g", 0.0116, 0.2858, 0.95], ["Cs", "4g", 0.3811, 0.1498, 0.8561], ["V", "4g", 0.3237, 0.319, 0.4756], ["S", "4g", 0.1844, 0.4832, 0.298], ["S", "4g", 0.2357, 0.0218, 0.5614], ["O", "4g", 0.1337, 0.4127, 0.1863], ["O", "4g", 0.1523, 0.3925, 0.3873], ["O", "4g", 0.1527, 0.0023, 0.1227], ["O", "4g", 0.153, 0.3562, 0.7985], ["O", "4g", 0.1898, 0.0438, 0.9462], ["O", "4g", 0.2387, 0.1985, 0.5489], ["O", "4g", 0.3183, 0.4626, 0.3472], ["O", "4g", 0.3561, 0.0294, 0.1262], ["O", "4g", 0.3982, 0.1869, 0.4396], ["O", "4g", 0.4124, 0.4105, 0.5829]]}}, "notes_on_the_results": {"notes": ["Through its 5 O, V shares an edge with 1 S, and a corner with 1 S. Through its 4 O, S1 shares an edge with 1 V. Through its 4 O, S2 shares a corner with 1 V. That count leaves out Cs.", "No moments survive from a start with parallel spins.", "The band gap is direct, at the zone-boundary point k = (0, 0.5, 0). Here k is in the reciprocal axes of the conventional cell."]}, "run_times": {"relaxation_and_ground_state": ["The learned potential PET-OMat, first guess at the structure, which DFT may not use (64 atoms): 15 s on 4 vCPUs (Intel Xeon).", "r²SCAN single point, 2 runs (64 atoms): 37 s (12 k-points, spin-polarised) and 44 s (36 k-points) on 16 vCPUs (Intel Xeon).", "r²SCAN relaxation (64 atoms, 12 k-points, 8 steps): 39 s on 16 vCPUs (Intel Xeon).", "r²SCAN single point with band energies, 2 runs (64 atoms, 12 k-points): 27 s (bands at 31 k-points) and 62 s (bands at 37 k-points) on 16 vCPUs.", "Together these used 57 vCPU-minutes."]}}